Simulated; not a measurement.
{"formula": "YPt", "space_group": "Cmcm", "property": "electric field gradients and quadrupole couplings", "method": {"name": "r²SCAN", "program": "dft", "known_error": "These runs use's own PAW data, which differ from the ground state's."}, "notes": ["The gradients are for atoms at rest. Vzz is the tensor's principal value of largest size.", "Spin–orbit coupling is left out, which can move the gradients at and beside Pt. In our tests it moved some heavy elements' by next to nothing, and Bi's in Bi₂Se₃ by over half.", "We haven't compared a gradient at Pt with measurement, so the known error doesn't cover it."], "caution": "Some of these results are doubtful; see the notes after them.", "structure": {"cell": {"a": 3.781, "b": 10.535, "c": 4.444}, "sites": [["Y", "4c", 0, 0.1384, 0.25], ["Pt", "4c", 0, 0.4131, 0.25]], "relaxed_in": "r²SCAN", "starting_structure": "a calculated one from the Alexandria database"}, "values": {"sites": {"Y": {"Vzz_1e21_V_per_m2": 0.84, "asymmetry": 0.49}, "Pt": {"Vzz_1e21_V_per_m2": -14.6, "asymmetry": 0.99}}}, "ground_state": {"method": "r²SCAN", "program": "dft", "energy_above_hull_meV_per_atom": 10, "magnetic_order": "none"}, "notes_on_the_results": {"notes": ["By Löwdin's projections in the DFT code, Pt's d orbitals hold 9.08 electrons, and dxy + dx²−y² − (dxz + dyz)/2 − dz² is +0.02, with z along the axis of Vzz. These counts move charge from anions to cations, so they compare only between sites with like neighbours, and to about 0.03 electron. A positive imbalance makes Vzz more positive, but uneven p orbitals, which aren't counted, often outweigh it.", "The gradient at Pt is what is left of large parts that cancel.", "At Y, a coarser mesh of k-points may change the gradient by up to a quarter, or by 0.04 × 10²¹ V/m² where it is small.", "Where the asymmetry is near 1, Vzz's sign and axis say little.", "The remaining notes are on the crystal's structure and ground state.", "The crystal lies 10 meV per atom above another structure of this formula, one from the Materials Project in space group Pnma."]}, "run_times": {"this_property": ["r²SCAN single point with electric field gradients (4 atoms, 11,520 k-points): 2.3 min on 4 vCPUs (Intel Xeon).", "r²SCAN single point with electric field gradients on a coarser k-mesh as a check (4 atoms, 4,680 k-points): 71 s on 4 vCPUs (Intel Xeon).", "r²SCAN single point (4 atoms, 2,700 k-points): 33 s on 4 vCPUs (AMD EPYC).", "Together these used 16 vCPU-minutes."]}}